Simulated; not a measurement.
{"material": "amorphous Zr₄₃Hf₃₆Mg₂₁ oxide", "family": "amorphous high-κ oxides", "design": {"base": "Zr", "second": "Hf", "second_percent": 36, "third": "Mg", "third_percent": 21, "fourth": null, "fourth_percent": 0, "nitrogen": 0}, "nominal_atomic_percent": {"Hf": 12.9, "Mg": 7.53, "O": 64.16, "Zr": 15.41}, "method": "The learned potential PET-MAD-S 1.6 cooled 6 melts of about 100 atoms (starting temperature 4200 to 4500 K) at 93 to 280 K/ps, with its pressure corrected to DFT's, to 45% of their starting temperature, and then to 300 K in a few ps. r²SCAN+rVV10 then relaxed each glass's atoms and volume at 0 K. Springs kept the hot anions from pairing. So fast a quench leaves more disorder than a real glass has, and the composition may really crystallise or unmix. VASP then calculated the cells in r²SCAN+rVV10 at one k-point, without spin. A cell counts as relaxed if no force is over 0.15 eV/Å. A learned potential proposes how the ions follow a strain or a field, and directions in which it slides are pinned. That can leave one cell's modulus a fifth too high. The moduli are Voigt's averages, an upper bound. Neighbours are counted within 1.32 times the cation's usual distance to its three nearest anions, and their means are over the cations. The mean bond length averages each kind of bond's median. The formation energy is from the elements' crystals and molecules, whose runs had their own cutoff and k-meshes, with no correction. The electrons' responses are plain r²SCAN's. The spectrum is of independent electrons on a finer mesh, with the empty bands raised by HSE06's shift. Tauc's line is fitted where α is 30,000 to 200,000 per cm, and no gap is given where it ends well below the cells' lowest transitions. The index is at 633 nm, from ε∞ in a finite field, with that spectrum's dispersion.", "check_against_measurements": {"summary": "Against measurements on dense films and bulk glasses of oxides and oxynitrides, this method's mean error, and its root-mean-square error in a change, were: density 1% low and 5% (45 cases); Young's modulus 18% low and 21% (29 cases); index 1% high and 3% (34 cases); dielectric constant κ 3% low and 37% (76 cases); Tauc gap 13% low and 23% (31 cases, and 1 with no value). Over amorphous materials of all sorts, they were 1% high and 2% for 50 bond lengths, and 1% high and 13% for 53 coordination numbers. No formation energy or thermal conductivity was compared.", "properties": {"density": {"bar": "met", "least_change_taken_as_resolved": "12%"}, "Young's modulus": {"bar": "missed, with an error in a change of 21% (23% among films), against a bar of 11% and 64% for predicting no change", "least_change_taken_as_resolved": "26%"}, "refractive index": {"bar": "missed, with an error in a change of 4.1% among films, against a bar of 3.5% and 19% for predicting no change", "least_change_taken_as_resolved": "7%"}, "dielectric constant κ": {"bar": "missed, with an error in a change of 37% (45% among films), against a bar of 15% and 90% for predicting no change", "least_change_taken_as_resolved": "57%"}, "Tauc gap": {"bar": "missed, with an error in a change of 23%, against a bar of 9% and 39% for predicting no change", "least_change_taken_as_resolved": "26%"}, "mean bond length": {"bar": "missed, with an error in a change of 2.7% among films, against a bar of 2% and 22% for predicting no change", "least_change_taken_as_resolved": "4%"}, "mean coordination number": {"bar": "missed, with an error in a change of 13% (15% among films), against a bar of 10% and 69% for predicting no change", "least_change_taken_as_resolved": "17%"}}}, "known_limit": "In the comparison with measurements, five of nine films with much La or Zr had a calculated κ of 1.6 to 1.8 times the measured one, though two of LaLuO₃ had a third too little. So a rise in κ that comes from adding either may not be real.", "density_g_per_cm3": {"mean": 6.732, "standard_error": 0.027, "cells": 6}, "youngs_modulus_gpa": {"mean": 139.237, "standard_error": 9.028, "cells": 4}, "refractive_index": {"mean": 2.084, "standard_error": 0.006, "cells": 4}, "static_dielectric_constant": {"mean": 20.08, "standard_error": 0.671, "cells": 4}, "tauc_gap_ev": {"mean": 5.349, "standard_error": 0.034, "cells": 4}, "mean_coordination": {"mean": 6.139, "standard_error": 0.029, "cells": 6}, "mean_bond_length_angstrom": {"mean": 2.104, "standard_error": 0.002, "cells": 6}, "formation_energy_ev_per_atom": {"mean": -3.574, "standard_error": 0.005, "cells": 6}, "reuss_lower_bound_on_youngs_modulus_gpa": 129.879, "neighbours": {"Hf": {"O": {"number": 6.333, "median_distance_angstrom": 2.098}}, "Mg": {"O": {"number": 5.244, "median_distance_angstrom": 2.046}}, "O": {"Hf": {"number": 1.276, "median_distance_angstrom": 2.098}, "Mg": {"number": 0.61, "median_distance_angstrom": 2.046}, "Zr": {"number": 1.54, "median_distance_angstrom": 2.133}}, "Zr": {"O": {"number": 6.409, "median_distance_angstrom": 2.133}}}, "spectrum": {"note": "Near and below the gap it includes the defect states that so fast a quench leaves.", "photon_energy_ev": [4.3, 4.8, 5.3, 5.8, 6.3, 6.8, 7.3, 7.8, 8.3], "epsilon_2": [0.0, 0.0, 0.021, 0.367, 1.472, 3.013, 4.32, 5.061, 5.481]}, "notes_on_the_results": {"remarks": ["1 of the 6 melts showed Bragg peaks at first, and ended amorphous only when cooled again, faster.", "Cell 3 gave no elastic constants. They came out unstable, which this method's noise can cause.", "Cell 6 gave no elastic constants. They came out unstable, which this method's noise can cause.", "HSE06's highest filled and lowest empty levels at Γ, which may be a defect's, lie 5.18, 5.35, 5.29, 5.17 eV apart in the cells. It puts the six levels on each side of the gap 1.14 eV further apart, on average, than r²SCAN does.", "Tauc's line is fitted to the cells' mean r²SCAN spectrum of independent electrons, raised by that much, where α is 30,000 to 200,000 cm⁻¹. α first reaches 10,000 cm⁻¹ at 5.50 eV and 100,000 cm⁻¹ at 6.10 eV.", "The cells' own indices are 2.073, 2.102, 2.081, 2.077, and those cells' mean density is 6.744 g/cm³."]}, "run_times": ["melt and quench on the learned potential PET-MAD-S 1.6 (with VASP's single points, to correct its pressure), 6 runs (98 to 103 atoms): 4,504 to 8,647 s each on 4 vCPUs (AMD EPYC, Intel Xeon).", "r²SCAN+rVV10 relaxation in VASP, 6 runs (98 to 103 atoms): 249 to 519 s each on 16 vCPUs (AMD EPYC, Intel Xeon).", "r²SCAN response to a field in VASP, 4 runs (98 to 103 atoms): 863 to 1,608 s each on 16 vCPUs (AMD EPYC, Intel Xeon).", "r²SCAN+rVV10 force constants in VASP, 4 runs (98 to 103 atoms): 374 to 962 s each on 16 vCPUs (AMD EPYC, Intel Xeon).", "r²SCAN+rVV10 elastic constants in VASP, 4 runs (98 to 103 atoms): 916 to 1,345 s each on 16 vCPUs (AMD EPYC, Intel Xeon).", "HSE06 levels in VASP, 4 runs (98 to 103 atoms): 202 to 348 s each on 16 vCPUs (AMD EPYC, Intel Xeon).", "r²SCAN optical spectrum in VASP, 4 runs (98 to 103 atoms): 494 to 888 s each on 16 vCPUs (AMD EPYC, Intel Xeon).", "r²SCAN+rVV10 elastic constants in VASP, with no result, 2 runs: 962 to 1,221 s each on 16 vCPUs (AMD EPYC)."]}